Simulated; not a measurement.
{"formula": "C12H10Na2O6P2", "space_group": "C2/c", "property": "spin–orbit splittings at the band edges", "method": {"name": "r²SCAN with spin–orbit coupling", "program": "dft", "known_error": "In our tests on 11 semiconductors with no atom heavier than tellurium, r²SCAN's split-off energies were typically 5% under the measured ones (in Carrier and Wei, arXiv:cond-mat/0403409), while its gaps are usually too narrow, and its spin splittings have had only one test against measurement (Sakano et al., arXiv:1205.3005)."}, "notes": ["The bands, and so the gap, were made self-consistent with spin–orbit coupling, with no atom moved.", "The crystal has an inversion, which with time reversal keeps every level twofold, so no band's spins are split.", "Coordinates of k are in the reciprocal axes of the conventional cell.", "The remaining notes are on the crystal's structure and ground state.", "The gap in r²SCAN+rVV10 is typically 20 to 30% too narrow, by our tests."], "values": {"r²SCAN_gap_without_the_coupling_eV": 3.35, "r²SCAN_gap_with_the_coupling_eV": 3.35, "valence_top_at": "zone-boundary point k = (1, 0, 0)", "conduction_bottom_at": "near k = (0.67, 0, −0.31)", "valence_spin_splitting_meV": 0, "valence_spin_splitting_coefficient_α_eV_Å": 0, "conduction_spin_splitting_meV": 0, "conduction_spin_splitting_coefficient_α_eV_Å": 0}, "structure": {"cell": {"a": 27.723, "b": 7.393, "c": 6.343, "beta": 99.48}, "sites": [["Na", "4e", 0, 0.0436, 0.25], ["Na", "4e", 0, 0.606, 0.25], ["H", "8f", 0.0753, 0.3514, 0.1646], ["H", "8f", 0.1075, 0.1245, 0.9157], ["H", "8f", 0.1726, 0.3987, 0.4357], ["H", "8f", 0.186, 0.1122, 0.147], ["H", "8f", 0.2518, 0.3854, 0.6646], ["C", "8f", 0.1339, 0.2648, 0.66], ["C", "8f", 0.139, 0.1828, 0.8606], ["C", "8f", 0.1755, 0.3359, 0.5921], ["C", "8f", 0.1842, 0.1762, 0.9923], ["C", "8f", 0.2206, 0.3283, 0.7236], ["C", "8f", 0.226, 0.2511, 0.9285], ["P", "8f", 0.0746, 0.2942, 0.503], ["O", "8f", 0.0386, 0.166, 0.5779], ["O", "8f", 0.0594, 0.4915, 0.509], ["O", "8f", 0.0787, 0.2431, 0.2641]], "relaxed_in": "r²SCAN+rVV10", "starting_structure": "a measured one from the Crystallography Open Database"}, "ground_state": {"method": "r²SCAN+rVV10", "program": "dft", "energy_above_hull_meV_per_atom": 125, "magnetic_order": "none"}, "notes_on_the_results": {"notes": ["Without the coupling, neither edge is a threefold level that lies clear of the other bands, so no split-off energy is given."]}, "run_times": {"this_property": ["r²SCAN single point, 2 runs (64 atoms): 8 s (15 k-points) and 15 s (60 k-points) on 16 vCPUs (AMD EPYC).", "r²SCAN single point with band energies, 3 runs (64 atoms, 15 k-points): from 16 s (bands at 46 k-points) to 23 s (bands at 25 k-points) on 16 vCPUs, summing to 60 s.", "r²SCAN+SOC single point with band energies (64 atoms, 15 k-points, with a search for the band edges): 39 min on 16 vCPUs (AMD EPYC).", "Together these used 11 vCPU-hours."]}}